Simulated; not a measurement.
{"formula": "LiPd2Au5", "space_group": "I4/mmm", "property": "orbital make-up of the electronic states", "method": {"name": "r²SCAN, with Löwdin's projections of the states", "program": "our DFT code", "known_error": "In our tests on 61 crystals, our DFT code and VASP agreed within 0.05 eV on a centre and 1 point on a share nine times in ten, but another choice of orbitals often changes a share by 10 to 60% of itself, and typically moves a centre by 0.1 eV, or by 0.3 for an early metal's d and 0.7 for a metal's p."}, "notes": ["Our DFT code projects the states on free atoms' orbitals, made orthogonal by Löwdin's method, and our own script averages over energy, so counts and shares are approximate.", "A shell's centre is the mean energy of the middle 80% of its filled states, over all its element's atoms, and its marks are the means around their 10% and 90% points. Its count includes its share of the bonds, so a formally empty shell has one too.", "Energies are from the Fermi level, and states are counted down to −12 eV. A shell may have gaps between its marks, so its centre is a mean and needn't be a level. Weight in a distant band can pull a mark far out, and the centre too.", "Densities of states are of both spins, and are converged to about 5%, except beside narrow peaks and in dips. Those at the Fermi level are averaged over about 0.1 eV, so beside a steep edge they take in its tail.", "These states are calculated without spin–orbit coupling, which would split Au 5d."], "caution": "Some of these results are doubtful; see the notes after them.", "values": {"filled_shells": {"Pd 4d": {"electrons_per_atom": 9.4, "centre_eV": -2.3, "lower_mark_eV": -5.1, "upper_mark_eV": -0.9}, "Au 5d": {"electrons_per_atom": 9.8, "centre_eV": -4.2, "lower_mark_eV": -5.9, "upper_mark_eV": -2.1}}, "states_at_the_fermi_level_per_eV_per_atom": 0.28, "mean_states_per_eV_per_atom_in_ranges_from_the_fermi_level": {"−1.5 to 0 eV": 0.69, "−0.3 to 0 eV": 0.3, "0 to 0.3 eV": 0.27, "0 to 1.5 eV": 0.27}, "shares_at_the_fermi_level_percent": {"Pd 4d": 30, "Au 5d": 19, "the rest": 51}, "states_at_the_fermi_level_per_eV_per_atom_of_its_element": {"Pd 4d": 0.33, "Au 5d": 0.086}}, "structure": {"cell": {"a": 6.63, "c": 5.98}, "sites": [["Li", "2a", 0, 0, 0], ["Pd", "4c", 0, 0.5, 0], ["Au", "2b", 0, 0, 0.5], ["Au", "8f", 0.25, 0.25, 0.25]], "relaxed_in": "r²SCAN", "starting_structure": "a calculated one from the Alexandria database"}, "ground_state": {"method": "r²SCAN", "program": "our DFT code", "energy_above_hull_meV_per_atom": 25, "magnetic_order": "none"}, "notes_on_the_results": {"notes": ["Within 1.5 eV of the Fermi level the density of states, per eV and atom and averaged over about 0.1 eV, is highest (1.73) at the lower end of that range. Within 1.5 eV of the Fermi level it is lowest (0.21) at +1.30 eV.", "The rest of the states lies in shells that aren't named, such as most elements' outer s, or in no orbital, as between the atoms. At the Fermi level it is so large that the named shells are a poor description. Most metals' empty p shells aren't projected on, so their neighbours' counts and shares take in part of that weight."]}, "run_times": {"this_property": ["Our DFT code, r²SCAN single point with density of states (8 atoms, 8×8×8 k-mesh, 15×15×15 k-mesh for the density of states): 21 s on 16 vCPUs (Intel Xeon)."]}}